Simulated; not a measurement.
{"formula": "ScGa6Al2", "space_group": "P2_1/c", "property": "relaxed structure and formation energy", "method": {"name": "r²SCAN", "program": "dft", "known_error": "On alloys and other crystals with few anions or none in our tests, it missed measured formation enthalpies by 0.05 eV per atom and volumes by 1.5% on average. Its competing phases and elements may have used any of our builds. Put on one zero, their energies agreed within 0.13 meV per atom in nine of ten, but about one magnetic run in fifty ended in another state."}, "notes": ["A learned potential took the relaxation's first steps, and DFT finished it. No distortion of lower symmetry was looked for, except any that an order of spins or orbitals brings, so the crystal may be unstable against one.", "The hull is built from a list of measured and predicted phases of these elements, in the same method. Most of those were relaxed by a learned potential and then loosely by DFT, which in a few left the potential's cell as it was.", "In our tests the cohesive energies of 22 transition metals missed by 0.4 eV per atom on average, and a compound carries its elements' errors in proportion.", "The states at the Fermi level are averaged over about 0.1 eV.", "A label such as Ga1 counts that element's sites, in the structure's order.", "The formation energy is relative to hcp Sc (ferromagnetic in r²SCAN, unlike the real metal; the moments lower that metal by about 40 meV per Sc atom), α-Ga and fcc Al.", "Our list of phases has no other structure of this formula, so none was compared."], "values": {"formation_energy_eV_per_atom": -0.128, "energy_above_hull_meV_per_atom": 100, "cohesive_energy_eV_per_atom": 3.27, "band_gap_eV": 0.0, "states_at_fermi_level_per_eV_per_atom": 0.31, "unenhanced_sommerfeld_coefficient_mJ_per_K2_per_mol_of_atoms": 0.74, "density_g_per_cm3": 5.37, "volume_Å3_per_atom": 17.76, "magnetic_order": "none", "dimensions_of_bonding": 3, "is_polar": false, "nearest_neighbours_Å": {"Ga–Al": 2.65, "Ga–Ga": 2.65, "Sc–Ga": 2.79}, "neighbours": {"Sc": "8 Ga at 2.79 to 2.91 Å and 4 Al (2 at 2.91 and 2 at 2.97 Å) [cuboctahedron]", "Ga1": "5 Ga at 2.67 to 2.88 Å, 3 Al (1 at 2.75, 1 at 2.79 and 1 at 2.86 Å) and 1 Sc at 2.79 Å", "Ga2": "6 Ga at 2.65 to 3.19 Å, 2 Al at 2.82 and 2.87 Å and 1 Sc at 2.91 Å", "Ga3": "3 Al (1 at 2.65, 1 at 2.85 and 1 at 2.89 Å), 5 Ga at 2.70 to 3.02 Å and 2 Sc at 2.82 and 2.87 Å", "Al": "8 Ga at 2.65 to 2.89 Å and 2 Sc at 2.91 and 2.97 Å"}, "lowest_mixture_of_other_formulas": [{"formula": "ScGa3", "space_group": "Pm-3m", "share_of_atoms": 0.444, "formation_energy_eV_per_atom": -0.513, "structure_is_from": "the Materials Project"}, {"formula": "Ga", "share_of_atoms": 0.333}, {"formula": "Al", "share_of_atoms": 0.222}], "energy_above_that_mixture_meV_per_atom": 100}, "structure": {"cell": {"a": 4.122, "b": 9.865, "c": 8.227, "beta": 107.19}, "sites": [["Sc", "2a", 0, 0, 0], ["Ga", "4e", 0.008, 0.2179, 0.515], ["Ga", "4e", 0.2196, 0.007, 0.3701], ["Ga", "4e", 0.3912, 0.1455, 0.8298], ["Al", "4e", 0.3769, 0.6468, 0.3076]], "relaxed_in": "r²SCAN", "before_relaxation": {"source": "a calculated one from the Alexandria database", "space_group": "P2_1/c", "cell": {"a": 4.157, "b": 9.915, "c": 8.39, "beta": 107.46}, "sites": [["Sc", "2a", 0, 0, 0], ["Ga", "4e", 0.0045, 0.2174, 0.5113], ["Ga", "4e", 0.2245, 0.0071, 0.3662], ["Ga", "4e", 0.3853, 0.1456, 0.8273], ["Al", "4e", 0.375, 0.6492, 0.3108]]}}, "notes_on_the_results": {"notes": ["No lower state came from starting with parallel or opposed spins."]}, "run_times": {"relaxation_and_ground_state": ["The learned potential PET-MAD, first guess at the structure, which DFT may not use (18 atoms): 11 s on 4 vCPUs (AMD EPYC).", "r²SCAN single point (18 atoms, 36 k-points, spin-polarised): 23 s on 4 vCPUs (Intel Xeon).", "r²SCAN single point, 10 runs: from 6 s (18 atoms, 112 k-points, light settings) to 33 s (36 atoms, 56 k-points, spin-polarised, light settings) on 16 vCPUs (Intel Xeon), summing to 3.1 min.", "r²SCAN relaxation, 2 runs (18 atoms): 40 s (128 k-points, 6 steps) and 49 s (280 k-points, 5 steps) on 16 vCPUs (Intel Xeon).", "r²SCAN single point with band energies (18 atoms, 144 k-points, bands at 222 k-points): 24 s on 16 vCPUs (Intel Xeon).", "Together these used 83 vCPU-minutes."]}}